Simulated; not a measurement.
{"formula": "Mg6Pt2Au", "space_group": "Immm", "property": "Bader charges", "method": {"name": "r²SCAN, with Bader's analysis of the density", "program": "our DFT code", "known_error": "In our tests on over 100 crystals, our DFT code's and VASP's mean charges of an element differed by 0.01 e in the median, and by about 0.3 e at most, in perchlorates, where our DFT code's match a calculation with all the electrons."}, "notes": ["A Bader charge is not an oxidation state: in a salt it's usually smaller, and in an alloy it also counts how the atoms share the space.", "Our own script averages the atoms' charges, and gives any maximum of the density on a bond between two like atoms of a non-metal or metalloid to those atoms.", "Electrons between the atoms, as in an electride, count as an atom's unless the density has a maximum there.", "The values leave out spin–orbit coupling."], "structure": {"cell": {"a": 4.444, "b": 6.292, "c": 13.328}, "sites": [["Mg", "4g", 0, 0.2401, 0], ["Mg", "8l", 0, 0.2553, 0.3294], ["Pt", "4i", 0, 0, 0.1667], ["Au", "2c", 0.5, 0.5, 0]], "relaxed_in": "r²SCAN", "starting_structure": "a calculated one from the Alexandria database"}, "values": {"mean_charges_e": {"Mg": 1.51, "Pt": -3.2, "Au": -2.65}, "mean_basin_volumes_Å3": {"Mg": 7.2, "Pt": 48.2, "Au": 46.5}}, "ground_state": {"method": "r²SCAN", "program": "our DFT code", "energy_above_hull_meV_per_atom": 75, "magnetic_order": "none"}, "run_times": {"this_property": ["Our DFT code, r²SCAN single point with Bader charges (9 atoms, 480 k-points): 32 s on 4 vCPUs (Intel Xeon)."]}}